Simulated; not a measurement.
{"formula": "Mg14ZrCu", "space_group": "P-6m2", "property": "relaxed structure and formation energy", "method": {"name": "r²SCAN", "program": "dft", "known_error": "On alloys and other crystals with few anions or none in our tests, it missed measured formation enthalpies by 0.05 eV per atom and volumes by 1.5% on average. Its competing phases and elements may have used any of our builds. Put on one zero, their energies agreed within 0.13 meV per atom in nine of ten, but about one magnetic run in fifty ended in another state."}, "notes": ["A learned potential took the relaxation's first steps, and DFT finished it. No distortion of lower symmetry was looked for, except any that an order of spins or orbitals brings, so the crystal may be unstable against one.", "The hull is built from a list of measured and predicted phases of these elements, in the same method. Most of those were relaxed by a learned potential and then loosely by DFT, which in a few left the potential's cell as it was.", "In our tests the cohesive energies of 22 transition metals missed by 0.4 eV per atom on average, and a compound carries its elements' errors in proportion.", "The states at the Fermi level are averaged over about 0.1 eV.", "A label such as Mg1 counts that element's sites, in the structure's order.", "The formation energy is relative to hcp Mg, ω-Zr (lower in r²SCAN than its usual form) and fcc Cu.", "The relaxed crystal is itself among the listed phases, one from the Materials Project."], "values": {"formation_energy_eV_per_atom": 0.038, "energy_above_hull_meV_per_atom": 62, "cohesive_energy_eV_per_atom": 2.06, "band_gap_eV": 0.0, "states_at_fermi_level_per_eV_per_atom": 0.39, "unenhanced_sommerfeld_coefficient_mJ_per_K2_per_mol_of_atoms": 0.91, "density_g_per_cm3": 2.39, "volume_Å3_per_atom": 21.53, "magnetic_order": "none", "dimensions_of_bonding": 3, "is_polar": false, "nearest_neighbours_Å": {"Mg–Cu": 2.98, "Mg–Mg": 3.03, "Mg–Zr": 3.12}, "neighbours": {"Mg1": "12 Mg (3 at 3.04 and 9 at 3.16 Å) [anticuboctahedron]", "Mg2": "10 Mg (4 at 3.04, 4 at 3.16 and 2 at 3.26 Å) and 2 Zr at 3.16 Å [anticuboctahedron]", "Mg3": "10 Mg at 3.06 to 3.21 Å and 2 Cu at 3.15 Å [anticuboctahedron]", "Mg4": "1 Cu at 2.98 Å, 10 Mg at 3.03 to 3.28 Å and 1 Zr at 3.12 Å [anticuboctahedron]", "Zr": "12 Mg (6 at 3.12 and 6 at 3.16 Å) [anticuboctahedron]", "Cu": "12 Mg (6 at 2.98 and 6 at 3.15 Å) [anticuboctahedron]"}, "lowest_mixture_of_other_formulas": [{"formula": "Mg", "share_of_atoms": 0.812}, {"formula": "MgZrCu2", "space_group": "Fm-3m", "share_of_atoms": 0.125, "formation_energy_eV_per_atom": -0.182, "structure_is_by_analogy": true}, {"formula": "MgZr", "space_group": "P4/nmm", "share_of_atoms": 0.062, "formation_energy_eV_per_atom": -0.023, "structure_is_from": "OQMD"}], "energy_above_that_mixture_meV_per_atom": 62}, "structure": {"cell": {"a": 6.309, "c": 9.993}, "sites": [["Mg", "2g", 0, 0, 0.2392], ["Mg", "3j", 0.8275, 0.1725, 0], ["Mg", "3k", 0.8362, 0.1638, 0.5], ["Mg", "6n", 0.4935, 0.5065, 0.2585], ["Zr", "1c", "1/3", "2/3", 0], ["Cu", "1d", "1/3", "2/3", 0.5]], "relaxed_in": "r²SCAN", "before_relaxation": {"source": "a calculated one from the Alexandria database", "space_group": "P-6m2", "cell": {"a": 6.34, "c": 10.01}, "sites": [["Mg", "2g", 0, 0, 0.239], ["Mg", "3j", 0.828, 0.172, 0], ["Mg", "3k", 0.8358, 0.1642, 0.5], ["Mg", "6n", 0.4937, 0.5063, 0.2564], ["Zr", "1c", "1/3", "2/3", 0], ["Cu", "1d", "1/3", "2/3", 0.5]]}}, "notes_on_the_results": {"notes": ["Another structure of this formula, one from the Materials Project in space group Amm2, lies 1 meV per atom above the crystal, which counts as a tie, and has nearly the same volume.", "No lower state came from starting with parallel or opposed spins."]}, "run_times": {"relaxation_and_ground_state": ["The learned potential PET-MAD, first guess at the structure, which DFT may not use (16 atoms): 12 s on 4 vCPUs (AMD EPYC).", "r²SCAN single point, 4 runs (16 atoms): from 15 s (144 k-points, light settings) to 41 s (144 k-points, spin-polarised, light settings) on 4 vCPUs (AMD EPYC), summing to 1.8 min.", "r²SCAN single point, 4 runs: from 15 s (16 atoms, 847 k-points) to 51 s (32 atoms, 72 k-points, spin-polarised, light settings) on 16 vCPUs (AMD EPYC), summing to 2.4 min.", "r²SCAN relaxation (16 atoms, 144 k-points, 5 steps): 14 s on 16 vCPUs (AMD EPYC).", "r²SCAN single point with band energies (16 atoms, 196 k-points, bands at 88 k-points): 18 s on 16 vCPUs (AMD EPYC).", "Together these used 54 vCPU-minutes."]}}